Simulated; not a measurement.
{"formula": "CaMg14CrO16", "space_group": "Pmmm", "property": "Bader charges", "method": {"name": "r²SCAN+U (U = 1 eV on Cr), with Bader's analysis of the density", "program": "our DFT code", "known_error": "In our tests on over 100 crystals, our DFT code's and VASP's mean charges of an element differed by 0.01 e in the median, and by about 0.3 e at most, in perchlorates, where our DFT code's match a calculation with all the electrons."}, "notes": ["Sites are numbered by element in the order of the structure's list, and are given only where an element's atoms differ by 0.05 e or more.", "A Bader charge is not an oxidation state: in a salt it's usually smaller, and in an alloy it also counts how the atoms share the space.", "Our own script averages the atoms' charges, and gives any maximum of the density on a bond between two like atoms of a non-metal or metalloid to those atoms.", "The remaining notes are on the crystal's structure and ground state.", "In our tests on oxides, the gap in r²SCAN with a U missed measured ones by 0.5 eV on average, and was about as often too wide as too narrow.", "r²SCAN+U can choose the wrong magnetic order, or give one to a crystal that really has none."], "caution": "The crystal's structure or ground state is in some doubt; see the notes after the results.", "structure": {"cell": {"a": 4.276, "b": 8.463, "c": 8.597}, "sites": [["Ca", "1a", 0, 0, 0], ["Mg", "1c", 0, 0, 0.5], ["Mg", "1g", 0, 0.5, 0.5], ["Mg", "2o", 0.5, 0.2553, 0], ["Mg", "2p", 0.5, 0.2507, 0.5], ["Mg", "2s", 0.5, 0, 0.2564], ["Mg", "2t", 0.5, 0.5, 0.2537], ["Mg", "4u", 0, 0.2538, 0.256], ["Cr", "1e", 0, 0.5, 0], ["O", "1b", 0.5, 0, 0], ["O", "1d", 0.5, 0, 0.5], ["O", "1f", 0.5, 0.5, 0], ["O", "1h", 0.5, 0.5, 0.5], ["O", "2m", 0, 0.2631, 0], ["O", "2n", 0, 0.2497, 0.5], ["O", "2q", 0, 0, 0.2632], ["O", "2r", 0, 0.5, 0.2652], ["O", "4v", 0.5, 0.2501, 0.2494]], "relaxed_in": "r²SCAN+U (U = 1 eV on Cr)", "starting_structure": "a calculated one from the Materials Project"}, "values": {"mean_charges_e": {"Ca": 1.48, "Mg": 1.74, "Cr": 1.42, "O": -1.71}, "charges_of_unlike_sites_e": {"O1": -1.64, "O2": -1.74, "O3": -1.64, "O4": -1.74, "O5": -1.62, "O6": -1.74, "O7": -1.7, "O8": -1.71, "O9": -1.75}, "mean_basin_volumes_Å3": {"Ca": 9.7, "Mg": 4.6, "Cr": 9.2, "O": 14.3}}, "ground_state": {"method": "r²SCAN+U", "program": "our DFT code", "energy_above_hull_meV_per_atom": 70, "magnetic_order": "ferromagnetic", "kind_of_order_is_decided_in_this_method": false}, "notes_on_the_results": {"notes": ["The remaining notes are on the crystal's structure and ground state.", "The lowest calculated mixture of competing phases rests on the fitted energy of Cr, with which that metal's compounds are usually off by 0.1 eV for each of its atoms, and seldom by over 0.3. Alloys and other metal-rich compounds of Cr are left out in r²SCAN+U, and one of them might lower the mixture.", "The magnetic order is undecided, since the lowest states are too close to rank with confidence.", "The gap depends on the order: in r²SCAN+U and on the same k-points, another state, with opposed spins and no net moment, has a gap that is 0.12 eV wider."]}, "run_times": {"this_property": ["Our DFT code, r²SCAN+U single point with Bader charges (32 atoms, 160 k-points, spin-polarised): 48 s on 16 vCPUs (AMD EPYC)."]}}